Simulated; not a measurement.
{"material": "LaIr₅ on diamond(001)", "family": "contacts to diamond", "design": {"semiconductor": "diamond", "face": "(001)", "contact": "LaIr5", "termination": null}, "name": "LaIr₅ on diamond(001)", "semiconductor": "diamond", "semiconductor_face": "(001)", "contact": "LaIr5", "contact_structure": "relaxed from COD 1523280", "contact_space_group": "P6/mmm", "spin": "none, so any magnetic order is left out", "terminating_element": null, "segregated_element": null, "method": "Periodic cells of alternating semiconductor and contact, each with two interfaces and its own orientation of the contact, which takes the strain. The learned potential PET-MAD chose each cell's endings and arrangement. Our DFT code then relaxed all but the semiconductor's middle in r²SCAN (PAW, 480 eV). A barrier joins r²SCAN's Fermi level to the bulk's HSE06 band edges through the electrostatic potential in that middle, with spin–orbit coupling in the valence edge. It and the interface energy are means of the cell's two interfaces. The interface energy is against the bulk semiconductor and the strained contact, whose strain energy is the learned potential's, at the chemical potentials given, which are in the middle of any range that is left free, and against the pure element for any added atoms. That with no reservoir has each cell at the potentials that favour it least, of those that the two crystals allow. A relaxation has settled once its forces are under 0.12 eV/Å and the next step promises under 0.03 eV, or once they are under 0.35 eV/Å and two steps have gained under 0.03 eV.", "check_against_measurements": {"summary": "This method failed its comparison with measurements on such contacts. Against published hole barriers of 38 contacts on bare or terminated diamond, it was 0.62 eV off (root mean square), and 0.31 eV too high on average. The difference between two contacts or terminations was 0.66 eV off, which ties with the 0.67 eV of predicting none. Compounds and interface energies are unchecked. That comparison came before terminated faces were made to keep their order, and a rerun of most of those cases was no better. The calculated gap is 5.30 eV, against a measured 5.47 (as quoted by Baumann and Nemanich, Journal of Applied Physics 83, 2072, 1998). So these values are this method's, and aren't known to be a real contact's.", "properties": {}}, "notes": ["with one cell, the barrier is that of the arrangement found, and another search could give a different one", "every interface is clean and at 0 K; the search lets the outer 3 to 4 Å of each crystal mix, which for a reactive metal can take up most or all of the contact, as that may be only 11 Å thick", "the search is short and can miss the lowest arrangement, and the barriers have no image lowering or band bending", "the k-mesh is shifted to leave out the zone's centre, so states at a band's very edge aren't sampled; a negative barrier means that the Fermi level lies in the band, and its size is rough", "VASP supplied the band edges' small steps from the k-mesh to the true extrema, and the spin–orbit shift"], "electron_barrier_eV": 4.12, "hole_barrier_eV": 1.17, "hse06_band_gap_eV": 5.3, "interface_energy_J_per_m2": 3.32, "interface_energy_with_no_reservoir_J_per_m2": 3.47, "values_are": "means over the cells", "cells_without_a_result": 0, "barrier_standard_error_eV": 0.14, "barrier_standard_error_is": "from the 0.14 eV by which such a contact's cells usually scatter", "chemical_potentials_against_the_elements_eV": {"C": 0.0, "La": -0.94, "Ir": -0.19}, "cells": [{"contact_face": "(20-21)", "contact_strains_percent": [3.0, -5.9], "area_angstrom2": 50.7, "formula": "C176Ir30La7", "electron_barrier_eV": 4.12, "hole_barrier_eV": 1.17, "interface_energy_J_per_m2": 3.32, "k_mesh": [6, 4, 1], "largest_force_eV_per_angstrom": 0.195, "relaxation_settled": true, "thickest_mixed_layer_angstrom": 0.0, "contact_atoms": 37, "contact_atoms_over_3.6_angstrom_from_the_semiconductors": 23, "structure_from_the_learned_potential": {"lattice_angstrom": [[-5.035, 0.0, 0.0], [-2.518, -10.071, 0.0], [-0.022, -0.374, 32.943]], "species": ["Ir", "Ir", "Ir", "Ir", "Ir", "La", "Ir", "Ir", "Ir", "Ir", "Ir", "La", "C", "C", "C", "C", "C", "C", "C", "C", "C", "C", "C", "C", "C", "C", "C", "C", "C", "C", "C", "C", "C", "C", "C", "C", "C", "C", "C", "C", "C", "C", "C", "C", "C", "C", "C", "C", "C", "C", "C", "C", "C", "C", "C", "C", "C", "C", "C", "C", "C", "C", "C", "C", "C", "C", "C", "C", "C", "C", "C", "C", "C", "C", "C", "C", "C", "C", "C", "C", "C", "C", "C", "C", "C", "C", "C", "C", "C", "C", "C", "C", "C", "C", "C", "C", "C", "C", "C", "C", "C", "C", "C", "C", "C", "C", "C", "C", "C", "C", "C", "C", "C", "C", "C", "C", "C", "C", "C", "C", "C", "C", "C", "C", "C", "C", "C", "C", "C", "C", "C", "C", "C", "C", "C", "C", "C", "C", "C", "C", "C", "C", "C", "C", "C", "C", "C", "C", "C", "C", "C", "C", "C", "C", "C", "C", "C", "C", "C", "C", "C", "C", "C", "C", "C", "C", "C", "C", "C", "C", "C", "C", "C", "C", "C", "C", "C", "C", "C", "C", "C", "C", "C", "C", "C", "C", "C", "C", "Ir", "La", "Ir", "Ir", "Ir", "Ir", "La", "Ir", "Ir", "Ir", "Ir", "Ir", "La", "Ir", "Ir", "Ir", "Ir", "Ir", "La", "Ir", "Ir", "Ir", "Ir", "Ir", "La"], "cartesian_positions_angstrom": [[-2.199, -5.171, -13.225], [-3.773, -7.273, -13.006], [-6.35, -7.707, -13.016], [-2.427, -2.324, -12.899], [-4.745, -9.738, -12.477], [-4.912, -4.098, -11.867], [-3.721, -1.145, -10.898], [-1.094, -1.35, -10.902], [-2.526, -6.096, -10.84], [-2.59, -8.93, -10.834], [-2.494, -3.5, -10.357], [-5.076, -7.56, -10.398], [-1.048, -3.778, -8.879], [-3.972, -3.778, -8.881], [-0.798, -1.297, -8.829], [-4.222, -1.266, -8.84], [-3.295, -6.252, -8.801], [-6.814, -8.838, -8.814], [-1.767, -6.259, -8.807], [-3.291, -8.841, -8.799], [-6.409, -7.551, -8.032], [-3.687, -7.549, -8.029], [-1.18, -2.537, -8.012], [-3.854, -2.525, -8.034], [-3.868, -0.017, -8.032], [-1.286, -5.019, -8.03], [-3.768, -5.012, -8.022], [-1.174, -0.033, -8.036], [-2.521, -0.007, -7.219], [-5.044, -7.562, -7.21], [-2.524, -2.495, -7.177], [-5.044, -5.097, -7.143], [-2.526, -4.953, -7.085], [-5.029, -2.559, -7.048], [-2.527, -7.543, -7.028], [-5.038, -0.024, -7.027], [-5.047, -8.822, -6.291], [-2.516, -1.251, -6.276], [-5.04, -6.318, -6.256], [-2.516, -3.743, -6.225], [-5.033, -3.816, -6.213], [-2.529, -6.265, -6.201], [-5.035, -1.282, -6.186], [-2.519, -8.818, -6.182], [-1.269, -1.253, -5.338], [-6.294, -6.296, -5.343], [-3.795, -8.807, -5.348], [-3.766, -1.266, -5.34], [-6.288, -8.815, -5.336], [-1.258, -3.771, -5.326], [-3.791, -6.292, -5.338], [-3.774, -3.778, -5.333], [-1.263, -2.511, -4.447], [-3.785, -7.552, -4.449], [-6.293, -5.041, -4.451], [-1.271, 0.011, -4.451], [-3.764, -0.001, -4.448], [-3.772, -2.521, -4.445], [-6.286, -7.555, -4.452], [-3.777, -5.038, -4.442], [-5.036, -10.071, -3.561], [-5.036, -7.553, -3.561], [-5.036, -5.036, -3.561], [-2.518, -10.071, -3.561], [-2.518, -7.553, -3.561], [-2.518, -5.036, -3.561], [-2.518, -2.518, -3.561], [-5.036, -2.518, -3.561], [-5.036, -8.812, -2.67], [-5.036, -6.294, -2.67], [-5.036, -3.777, -2.67], [-2.518, -8.812, -2.67], [-2.518, -6.294, -2.67], [-2.518, -3.777, -2.67], [-2.518, -1.259, -2.67], [-5.036, -1.259, -2.67], [-1.259, -1.259, -1.78], [-3.777, -8.812, -1.78], [-3.777, -6.294, -1.78], [-3.777, -1.259, -1.78], [-6.294, -8.812, -1.78], [-6.294, -6.294, -1.78], [-1.259, -3.777, -1.78], [-3.777, -3.777, -1.78], [-3.777, -10.071, -0.89], [-3.777, -7.553, -0.89], [-3.777, -5.036, -0.89], [-3.777, 0.0, -0.89], [-6.294, -7.553, -0.89], [-6.294, -5.036, -0.89], [-1.259, -2.518, -0.89], [-3.777, -2.518, -0.89], [-5.036, -2.518, 0.0], [-2.518, -10.071, 0.0], [-2.518, -7.553, 0.0], [-2.518, -2.518, 0.0], [-5.036, -10.071, 0.0], [-5.036, -7.553, 0.0], [-5.036, -5.036, 0.0], [-2.518, -5.036, 0.0], [-5.036, -1.259, 0.89], [-2.518, -8.812, 0.89], [-2.518, -6.294, 0.89], [-2.518, -1.259, 0.89], [-5.036, -8.812, 0.89], [-5.036, -6.294, 0.89], [-5.036, -3.777, 0.89], [-2.518, -3.777, 0.89], [-3.777, -3.777, 1.78], [-3.777, -1.259, 1.78], [-6.294, -8.812, 1.78], [-1.259, -3.777, 1.78], [-1.259, -1.259, 1.78], [-3.777, -8.812, 1.78], [-3.777, -6.294, 1.78], [-6.294, -6.294, 1.78], [-3.777, -2.518, 2.67], [-6.294, -10.071, 2.67], [-6.294, -7.553, 2.67], [-1.259, -2.518, 2.67], [-3.777, -10.071, 2.67], [-3.777, -7.553, 2.67], [-3.777, -5.036, 2.67], [-1.259, -5.036, 2.67], [-2.518, -5.036, 3.561], [-2.518, -2.518, 3.561], [-5.036, -10.071, 3.561], [-5.036, -5.036, 3.561], [-5.036, -2.518, 3.561], [-2.518, -10.071, 3.561], [-2.518, -7.553, 3.561], [-5.036, -7.553, 3.561], [-2.517, -8.806, 4.449], [-5.036, -3.775, 4.449], [-5.037, -8.815, 4.454], [-5.033, -1.258, 4.44], [-2.519, -3.78, 4.461], [-2.516, -1.261, 4.445], [-5.036, -6.298, 4.45], [-2.524, -6.293, 4.456], [-3.779, -8.815, 5.334], [-1.252, -1.25, 5.329], [-1.247, -3.775, 5.34], [-6.29, -8.816, 5.343], [-3.794, -3.775, 5.341], [-3.778, -1.254, 5.336], [-3.789, -6.29, 5.345], [-6.288, -6.296, 5.342], [-1.259, 0.004, 6.226], [-3.785, -2.512, 6.229], [-3.782, -0.002, 6.23], [-6.292, -7.558, 6.227], [-3.786, -7.557, 6.227], [-1.247, -2.507, 6.221], [-3.794, -5.033, 6.235], [-6.286, -5.036, 6.23], [-2.515, -2.496, 7.073], [-2.522, -5.029, 7.071], [-2.521, -7.574, 7.094], [-5.039, -0.032, 7.122], [-5.036, -10.047, 7.114], [-5.04, -7.533, 7.143], [-5.038, -2.509, 7.162], [-5.041, -5.027, 7.179], [-2.525, -3.752, 7.915], [-2.522, -6.298, 7.921], [-2.515, -1.23, 7.943], [-2.52, -8.888, 7.976], [-5.042, -8.756, 8.03], [-5.039, -1.272, 8.071], [-5.04, -6.288, 8.094], [-5.042, -3.764, 8.097], [-3.768, -8.828, 8.916], [-3.684, -6.296, 8.922], [-3.694, -1.25, 8.917], [-1.337, -1.245, 8.918], [-6.316, -8.827, 8.919], [-3.698, -3.752, 8.918], [-6.402, -6.296, 8.922], [-1.359, -3.76, 8.923], [-3.29, -7.594, 9.69], [-6.797, -7.589, 9.694], [-3.294, -4.999, 9.689], [-1.781, -5.015, 9.703], [-3.314, -2.501, 9.722], [-1.704, -2.505, 9.729], [-3.556, 0.008, 9.768], [-1.467, -0.0, 9.768], [-5.012, -0.281, 11.248], [-5.074, -6.286, 11.284], [-2.588, -4.92, 11.723], [-2.525, -7.755, 11.728], [-1.196, -2.635, 11.783], [-3.608, -2.437, 11.792], [-4.925, -9.753, 12.744], [-4.735, -4.113, 13.369], [-4.942, -1.459, 13.789], [-6.347, -6.162, 13.902], [-3.774, -6.566, 13.89], [-2.244, -8.695, 14.114], [-2.331, -3.382, 14.86], [-5.166, -7.989, 15.47], [-3.559, -0.341, 15.682], [-4.923, -5.187, 15.904], [-1.062, -0.067, 15.918], [-4.832, -2.472, 16.291], [-2.56, -7.137, 16.914], [-2.458, -1.725, 17.543], [-3.578, -4.164, 17.956], [-4.936, -9.042, 17.928], [-1.045, -3.784, 18.118], [-5.2, -6.258, 18.333], [-4.904, -0.786, 18.976]]}, "structure_relaxed_in_r2scan": {"lattice_angstrom": [[-5.035, 0.0, 0.0], [-2.518, -10.071, 0.0], [-0.151, -0.445, 32.976]], "species": ["Ir", "Ir", "Ir", "Ir", "Ir", "La", "Ir", "Ir", "Ir", "Ir", "Ir", "La", "C", "C", "C", "C", "C", "C", "C", "C", "C", "C", "C", "C", "C", "C", "C", "C", "C", "C", "C", "C", "C", "C", "C", "C", "C", "C", "C", "C", "C", "C", "C", "C", "C", "C", "C", "C", "C", "C", "C", "C", "C", "C", "C", "C", "C", "C", "C", "C", "C", "C", "C", "C", "C", "C", "C", "C", "C", "C", "C", "C", "C", "C", "C", "C", "C", "C", "C", "C", "C", "C", "C", "C", "C", "C", "C", "C", "C", "C", "C", "C", "C", "C", "C", "C", "C", "C", "C", "C", "C", "C", "C", "C", "C", "C", "C", "C", "C", "C", "C", "C", "C", "C", "C", "C", "C", "C", "C", "C", "C", "C", "C", "C", "C", "C", "C", "C", "C", "C", "C", "C", "C", "C", "C", "C", "C", "C", "C", "C", "C", "C", "C", "C", "C", "C", "C", "C", "C", "C", "C", "C", "C", "C", "C", "C", "C", "C", "C", "C", "C", "C", "C", "C", "C", "C", "C", "C", "C", "C", "C", "C", "C", "C", "C", "C", "C", "C", "C", "C", "C", "C", "C", "C", "C", "C", "C", "C", "Ir", "La", "Ir", "Ir", "Ir", "Ir", "La", "Ir", "Ir", "Ir", "Ir", "Ir", "La", "Ir", "Ir", "Ir", "Ir", "Ir", "La", "Ir", "Ir", "Ir", "Ir", "Ir", "La"], "cartesian_positions_angstrom": [[-2.207, -5.16, -13.315], [-3.764, -7.321, -12.992], [-6.354, -7.641, -13.046], [-2.464, -2.39, -12.897], [-4.85, -9.79, -12.585], [-4.951, -4.018, -11.886], [-3.761, -1.182, -10.891], [-1.198, -1.26, -10.876], [-2.532, -6.08, -10.865], [-2.559, -8.917, -10.811], [-2.491, -3.442, -10.329], [-5.064, -7.592, -10.396], [-1.156, -3.775, -8.868], [-3.868, -3.77, -8.874], [-0.792, -1.279, -8.828], [-4.233, -1.278, -8.837], [-3.278, -6.246, -8.825], [-6.814, -8.845, -8.822], [-1.769, -6.25, -8.822], [-3.28, -8.847, -8.811], [-6.397, -7.548, -8.045], [-3.684, -7.547, -8.043], [-1.187, -2.526, -8.021], [-3.841, -2.526, -8.025], [-3.866, -0.021, -8.035], [-1.288, -5.014, -8.037], [-3.75, -5.012, -8.036], [-1.172, -0.025, -8.029], [-2.518, -0.008, -7.223], [-5.038, -7.554, -7.222], [-2.516, -2.493, -7.17], [-5.038, -5.077, -7.156], [-2.519, -4.966, -7.083], [-5.032, -2.556, -7.056], [-2.52, -7.546, -7.037], [-5.036, -0.019, -7.024], [-5.036, -8.817, -6.3], [-2.518, -1.252, -6.273], [-5.038, -6.308, -6.269], [-2.516, -3.744, -6.225], [-5.034, -3.804, -6.221], [-2.519, -6.271, -6.206], [-5.033, -1.28, -6.184], [-2.518, -8.815, -6.183], [-1.267, -1.26, -5.338], [-6.29, -6.293, -5.344], [-3.79, -8.812, -5.345], [-3.766, -1.262, -5.336], [-6.28, -8.813, -5.346], [-1.258, -3.777, -5.334], [-3.784, -6.293, -5.344], [-3.776, -3.778, -5.335], [-1.262, -2.518, -4.448], [-3.785, -7.553, -4.454], [-6.292, -5.036, -4.449], [-1.27, -0.0, -4.451], [-3.766, -0.001, -4.452], [-3.773, -2.521, -4.448], [-6.286, -7.553, -4.454], [-3.778, -5.036, -4.449], [-5.036, -10.071, -3.561], [-5.036, -7.553, -3.561], [-5.036, -5.036, -3.561], [-2.518, -10.071, -3.561], [-2.518, -7.553, -3.561], [-2.518, -5.036, -3.561], [-2.518, -2.518, -3.561], [-5.036, -2.518, -3.561], [-5.036, -8.812, -2.67], [-5.036, -6.294, -2.67], [-5.036, -3.777, -2.67], [-2.518, -8.812, -2.67], [-2.518, -6.294, -2.67], [-2.518, -3.777, -2.67], [-2.518, -1.259, -2.67], [-5.036, -1.259, -2.67], [-1.259, -1.259, -1.78], [-3.777, -8.812, -1.78], [-3.777, -6.294, -1.78], [-3.777, -1.259, -1.78], [-6.294, -8.812, -1.78], [-6.294, -6.294, -1.78], [-1.259, -3.777, -1.78], [-3.777, -3.777, -1.78], [-3.777, -10.071, -0.89], [-3.777, -7.553, -0.89], [-3.777, -5.036, -0.89], [-3.777, 0.0, -0.89], [-6.294, -7.553, -0.89], [-6.294, -5.036, -0.89], [-1.259, -2.518, -0.89], [-3.777, -2.518, -0.89], [-5.036, -2.518, 0.0], [-2.518, -10.071, 0.0], [-2.518, -7.553, 0.0], [-2.518, -2.518, 0.0], [-5.036, -10.071, 0.0], [-5.036, -7.553, 0.0], [-5.036, -5.036, 0.0], [-2.518, -5.036, 0.0], [-5.036, -1.259, 0.89], [-2.518, -8.812, 0.89], [-2.518, -6.294, 0.89], [-2.518, -1.259, 0.89], [-5.036, -8.812, 0.89], [-5.036, -6.294, 0.89], [-5.036, -3.777, 0.89], [-2.518, -3.777, 0.89], [-3.777, -3.777, 1.78], [-3.777, -1.259, 1.78], [-6.294, -8.812, 1.78], [-1.259, -3.777, 1.78], [-1.259, -1.259, 1.78], [-3.777, -8.812, 1.78], [-3.777, -6.294, 1.78], [-6.294, -6.294, 1.78], [-3.777, -2.518, 2.67], [-6.294, -10.071, 2.67], [-6.294, -7.553, 2.67], [-1.259, -2.518, 2.67], [-3.777, -10.071, 2.67], [-3.777, -7.553, 2.67], [-3.777, -5.036, 2.67], [-1.259, -5.036, 2.67], [-2.518, -5.036, 3.561], [-2.518, -2.518, 3.561], [-5.036, -10.071, 3.561], [-5.036, -5.036, 3.561], [-5.036, -2.518, 3.561], [-2.518, -10.071, 3.561], [-2.518, -7.553, 3.561], [-5.036, -7.553, 3.561], [-2.517, -8.808, 4.45], [-5.035, -3.776, 4.447], [-5.034, -8.814, 4.448], [-5.036, -1.255, 4.447], [-2.517, -3.779, 4.455], [-2.517, -1.264, 4.449], [-5.037, -6.297, 4.45], [-2.518, -6.291, 4.456], [-3.778, -8.81, 5.339], [-1.255, -1.262, 5.337], [-1.247, -3.775, 5.342], [-6.291, -8.811, 5.339], [-3.787, -3.775, 5.342], [-3.78, -1.261, 5.336], [-3.786, -6.291, 5.343], [-6.286, -6.29, 5.346], [-1.26, -0.001, 6.22], [-3.788, -2.516, 6.23], [-3.776, -0.001, 6.22], [-6.287, -7.552, 6.231], [-3.784, -7.551, 6.231], [-1.246, -2.517, 6.231], [-3.791, -5.034, 6.236], [-6.28, -5.032, 6.238], [-2.518, -2.499, 7.075], [-2.518, -5.031, 7.074], [-2.518, -7.574, 7.093], [-5.036, -0.03, 7.11], [-5.036, -10.043, 7.108], [-5.035, -7.541, 7.157], [-5.034, -2.524, 7.17], [-5.034, -5.035, 7.192], [-2.516, -3.758, 7.916], [-2.515, -6.3, 7.927], [-2.521, -1.222, 7.945], [-2.518, -8.879, 7.97], [-5.038, -8.77, 8.045], [-5.036, -1.279, 8.06], [-5.033, -6.299, 8.114], [-5.034, -3.773, 8.115], [-3.75, -8.832, 8.922], [-3.675, -6.3, 8.935], [-3.712, -1.251, 8.915], [-1.33, -1.25, 8.91], [-6.324, -8.839, 8.926], [-3.685, -3.753, 8.926], [-6.388, -6.3, 8.933], [-1.345, -3.752, 8.92], [-3.268, -7.6, 9.711], [-6.793, -7.602, 9.713], [-3.259, -5.002, 9.709], [-1.759, -5.0, 9.701], [-3.318, -2.498, 9.731], [-1.723, -2.497, 9.719], [-3.68, -0.006, 9.762], [-1.357, -0.001, 9.755], [-5.054, -0.346, 11.214], [-5.018, -6.242, 11.284], [-2.494, -4.938, 11.7], [-2.506, -7.77, 11.752], [-1.321, -2.547, 11.762], [-3.788, -2.587, 11.796], [-5.078, -9.801, 12.73], [-5.153, -4.043, 13.514], [-5.058, -1.378, 13.764], [-6.308, -6.514, 13.871], [-3.718, -6.254, 13.939], [-2.778, -8.708, 14.201], [-2.498, -3.408, 14.905], [-4.94, -8.057, 15.432], [-3.796, -0.181, 15.704], [-5.05, -5.299, 15.943], [-1.278, -0.354, 16.028], [-4.859, -2.576, 16.179], [-2.581, -7.207, 16.935], [-2.849, -1.694, 17.645], [-3.817, -4.169, 18.036], [-5.119, -9.027, 17.924], [-1.298, -3.786, 17.985], [-5.286, -6.272, 18.414], [-5.154, -0.835, 18.997]]}}], "notes_on_the_results": {"notes": ["the search could add or remove atoms at the chemical potentials given, as if from a reservoir, and the interface energy includes what that gained; had the two crystals been their only source, with pure elements left over, the same cells would give 3.47 J/m², or less if those elements reacted in turn"]}, "run_times": ["structure search with the learned potential PET-MAD (213 atoms): 1,087 s on 16 vCPUs (AMD EPYC).", "r²SCAN relaxation in our DFT code (213 atoms): 808 s on 16 vCPUs (AMD EPYC).", "r²SCAN single point in our DFT code (213 atoms): 603 s on 16 vCPUs (AMD EPYC)."]}